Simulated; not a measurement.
{"subject": "Diffusion of one Co adatom on bare NiAl(110)", "series": ["Adatoms on bare NiAl(110), in which the adatom changes", "Co adatoms on bare faces of compounds and semiconductors, in which the substrate changes"], "substrate": "The cell has Al₃₂Ni₃₂ and one adatom, in 11.43 × 9.90 Å at 125°, and is 21.6 Å high. The slab was cut from the bulk crystal, with 4 atomic layers. The lowest 2 are held at the bulk's places. Its lattice constants are r²SCAN+rVV10's. The clean slab was relaxed in each semilocal method, also from one random shake, which found nothing lower by over 0.02 eV.", "method": {"r²SCAN+rVV10": "Plane-wave PAW in the DFT code, with a cutoff of 510 eV (the middle of a smooth one), 3 × 3 k-points centred on Γ, Gaussian smearing of 0.15 eV extrapolated to zero, and a dipole correction. Spin is collinear, with a free moment. Each site and saddle is converged to 0.03 eV/Å on DFT's own forces, and each saddle's DFT curvature along its path is negative or nearly zero, unless a doubt says otherwise. Forces had an SCF tolerance of 1e-6 eV an atom, which is looser than the default. Each energy had the default, and the program's search for lower electronic states.", "rev-vdW-DF2": "Converged in the same way in the same cell, with a cutoff of 420 eV. Its points began at r²SCAN+rVV10's, and it had no search of its own for other sites or paths.", "RPBE": "Converged in the same way in the same cell, with a cutoff of 420 eV. Its points began at r²SCAN+rVV10's, and it had no search of its own for other sites or paths.", "search": "The learned potential PET-OMat-S v1.0.0, corrected to this case's 20 r²SCAN+rVV10 points, proposed the structures. From 5 unlike places it found 3 sites and traced 3 paths between sites. Exchange with the surface's atoms isn't covered. Every energy here is DFT's, but which sites a saddle joins, and the stability of each point in other directions, rest on that corrected potential.", "left_out": "The energies have no zero-point or thermal part, and no spin–orbit coupling. The cell is neutral, and the surface has no defects but those named."}, "known_errors": ["Against 87 measured barriers on flat faces, mostly of metals, r²SCAN+rVV10's median error is 26% (0.08 eV), more often too high than too low, which misses our mark of 20%. Between cases that share an adatom or a substrate and differ by over 0.1 eV, it has the right order in 169 of 186 pairs, with a mean error of 47% of the mean difference. The measurements have errors too, and those of different laboratories sometimes differ severalfold. Only 9 of them aren't on metals (Ge(001), Si(001), TiO2(110), graphene), and there the median error is 31% (0.09 eV), or 26% in PBEsol.", "Against 26 measured adsorption energies of metal atoms, nearly all on metals, r²SCAN+rVV10's median error is 26% (0.53 eV; always guessing the measured median gives 15%), and it binds too strongly in 21. That misses our mark of 10%.", "A harder search from other starts, begun on another potential, was made for 19 random cases of this sort (4 slower ones, on the less symmetric faces above all, had not ended, and may do worse). It changed 1 of 18 barriers by over 0.03 eV (+0.12 eV), and 3 more had a value in only one of the searches. Rearranged structures are only met by chance, and it met one over 0.1 eV below the usual search's lowest in 4 of those cases. In one its lowest site was 0.1 eV (3%) lower.", "Thicker or wider slabs of this sort weren't tried with an adatom."], "meanings": "An adsorption energy is from the clean slab and the free atom, and is negative where the atom binds. A barrier for hopping is the highest saddle on the lowest route that was found from the adatom's lowest site to a copy of it, less that site's energy. A structure counts as rearranged, and not as a site, if an atom of the slab has left its place, or if the adatom lies over 2 Å below where it would touch the slab from above (by covalent radii).", "energies_eV": {"barrier for hopping, in the easiest direction": {"r²SCAN+rVV10": 0.524, "rev-vdW-DF2": 0.484, "RPBE": 0.435}, "adsorption energy": {"r²SCAN+rVV10": -3.65, "rev-vdW-DF2": -3.569, "RPBE": -2.949}}, "agreement_between_methods": ["The barrier for hopping spans 0.089 eV among these 3 methods, or 19% of their mean size.", "The adsorption energy spans 0.701 eV among these 3 methods, or 21% of their mean size.", "They agree on the sign of each energy that more than one of them gives."], "rates_per_second": {"about": "At 25, 100, 250 and 400 °C, for crossing one copy of that saddle from the site that its barrier counts from, by transition-state theory with no tunnelling or recrossing. Every method takes r²SCAN+rVV10's prefactors, which treat the adatom alone, on a held slab, as a quantum harmonic oscillator. The prefactors haven't been checked against measurements, and an error of 0.1 eV in a barrier changes a rate 49-fold at 25 °C and 5.6-fold at 400 °C.", "hopping, in the easiest direction": {"prefactor": "3.4e12, 3.4e12, 3.4e12, 3.4e12 (from vibrations of 3.3, 4.2 and 5.6 THz at the site, and 3.7 and 6.2 THz across the saddle)", "r²SCAN+rVV10": "4.8e3, 2.9e5, 3.0e7, 4.1e8", "rev-vdW-DF2": "2.3e4, 9.9e5, 7.4e7, 8.1e8", "RPBE": "1.5e5, 4.6e6, 2.2e8, 1.9e9", "fastest_over_slowest": "32, 16, 7.2, 4.6"}}, "routes_in_r²SCAN+rVV10": {"barrier for hopping, in the easiest direction": "Routes of this height span the whole plane. On the corrected potential one of them has 2 moves, of 1.9 and 1.9 Å, and advances by (2.9, 0.0) Å."}, "sites_and_saddles_in_r²SCAN+rVV10": {"lowest site": {"nearest_neighbours_A": "2 Ni at 2.31, 2 Al at 2.54", "height_over_the_clean_slab's_outermost_atom_A": 1.51, "most_displaced_atom_of_the_slab": "Ni, by 0.16 Å", "adatom's_Bader_charge_e": -0.34, "adatom's_Hirshfeld_moment_muB": 2.01, "cell's_moment_muB": 2.45, "change_in_the_work_function_eV": -0.44, "atoms_around_the_adatom_A": "Co 0.00 0.00 0.00; Ni -1.58 0.00 -1.68; Ni 1.58 0.00 -1.68; Al 0.00 -2.03 -1.53; Al 0.00 2.03 -1.53; Al 0.00 0.00 -3.56; Al -2.88 -2.04 -1.51; Al -2.88 2.04 -1.51; Al 2.88 -2.04 -1.51; Al 2.88 2.04 -1.51"}, "saddle of the hop": {"energy_over_the_lowest_site_eV": 0.524, "nearest_neighbours_A": "1 Ni at 2.22, 1 Al at 2.40", "height_over_the_clean_slab's_outermost_atom_A": 1.69, "most_displaced_atom_of_the_slab": "Ni, by 0.14 Å", "adatom's_Bader_charge_e": -0.24, "adatom's_Hirshfeld_moment_muB": 2.03, "cell's_moment_muB": 2.33, "change_in_the_work_function_eV": -0.55, "adatom's_rough_share_of_the_motion_along_the_path": 0.95, "atoms_around_the_adatom_A": "Co 0.00 0.00 0.00; Ni 0.55 0.91 -1.95; Al -0.96 -1.32 -1.76; Al 1.89 -1.21 -1.63; Ni -2.30 0.77 -1.82; Al -0.93 2.84 -1.69; Ni 0.53 -3.27 -1.88; Al 1.94 2.84 -1.70; Ni 3.34 0.80 -1.88; Al -0.94 0.79 -3.80; Ni 0.51 -1.22 -3.81"}, "other site 1": {"energy_over_the_lowest_site_eV": 0.465, "nearest_neighbours_A": "1 Ni at 2.28, 2 Al at 2.42", "height_over_the_clean_slab's_outermost_atom_A": 1.69, "most_displaced_atom_of_the_slab": "Ni, by 0.09 Å", "adatom's_Bader_charge_e": -0.45, "adatom's_Hirshfeld_moment_muB": 1.98, "cell's_moment_muB": 2.31, "change_in_the_work_function_eV": -0.53, "atoms_around_the_adatom_A": "Co 0.00 0.00 0.00; Ni 0.00 1.30 -1.88; Al -1.47 -0.85 -1.72; Al 1.48 -0.85 -1.72; Ni 0.00 -2.84 -1.85; Ni -2.86 1.21 -1.87; Ni 2.86 1.21 -1.87; Ni 0.00 -0.82 -3.81; Al -1.43 3.24 -1.69; Al 1.44 3.24 -1.69"}}, "clean_surface": {"work_function_eV": {"r²SCAN+rVV10": 4.87, "rev-vdW-DF2": 4.87, "RPBE": 4.61}, "top_layer's_d_band_centre_from_the_Fermi_level_eV": {"r²SCAN+rVV10": {"Ni": -1.64}}}, "free_atom": {"moment_muB": {"r²SCAN+rVV10": 3.0, "rev-vdW-DF2": 3.0, "RPBE": 3.0}}, "run_times": ["r²SCAN+rVV10 relaxation of a clean slab (64 atoms): 407 s on 16 vCPUs (AMD EPYC).", "search for sites and paths on the learned potential PET-OMat-S v1.0.0 (65 atoms): 51 s on 8 vCPUs (Intel Xeon).", "r²SCAN+rVV10 single points that steer the search in the DFT code, 3 runs (65 atoms): 234 to 259 s each on 16 vCPUs (AMD EPYC, AMD EPYC 9755).", "search for sites and paths on the learned potential PET-OMat-S v1.0.0, corrected to the DFT points so far, 3 runs (65 atoms): 63 to 152 s each on 8 vCPUs (AMD EPYC, Intel Xeon).", "r²SCAN+rVV10 points that settle a minimum, and its search for lower states, in the DFT code, 2 runs (65 atoms): 268 to 349 s each on 16 vCPUs (AMD EPYC).", "r²SCAN+rVV10 points that settle a saddle, and its search for lower states, in the DFT code, 2 runs (65 atoms): 865 to 1,249 s each on 16 vCPUs (AMD EPYC).", "r²SCAN+rVV10 single point of a clean slab, with the search for lower states, in the DFT code (64 atoms): 502 s on 16 vCPUs (AMD EPYC).", "r²SCAN+rVV10 states of a free atom in the DFT code (1 atoms): 152 s on 8 vCPUs (AMD EPYC).", "r²SCAN+rVV10 single points for the adatom's vibrations in the DFT code, 2 runs (65 atoms): 642 to 1,222 s each on 16 vCPUs (AMD EPYC, Intel Xeon).", "rev-vdW-DF2 relaxation of a clean slab, 2 runs (64 atoms): 36 to 160 s each on 16 vCPUs (AMD EPYC).", "rev-vdW-DF2 single point of a clean slab, with the search for lower states, in the DFT code (64 atoms): 246 s on 16 vCPUs (Intel Xeon).", "rev-vdW-DF2 states of a free atom in the DFT code (1 atoms): 109 s on 8 vCPUs (AMD EPYC).", "rev-vdW-DF2 points that settle a minimum, and its search for lower states, in the DFT code (65 atoms): 241 s on 16 vCPUs (AMD EPYC).", "rev-vdW-DF2 points that settle a saddle, and its search for lower states, in the DFT code, 2 runs (65 atoms): 212 to 1,027 s each on 16 vCPUs (AMD EPYC, Intel Xeon).", "RPBE relaxation of a clean slab, 2 runs (64 atoms): 27 to 177 s each on 16 vCPUs (AMD EPYC).", "RPBE single point of a clean slab, with the search for lower states, in the DFT code (64 atoms): 148 s on 16 vCPUs (AMD EPYC).", "RPBE states of a free atom in the DFT code (1 atoms): 30 s on 8 vCPUs (AMD EPYC).", "RPBE points that settle a minimum, and its search for lower states, in the DFT code (65 atoms): 130 s on 16 vCPUs (AMD EPYC).", "RPBE points that settle a saddle, and its search for lower states, in the DFT code, 2 runs (65 atoms): 181 to 294 s each on 16 vCPUs (AMD EPYC)."]}